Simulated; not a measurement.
{"formula": "BaRhO3", "space_group": "P6_3/mmc", "property": "a calculation that gave no result", "of": {"calculation": "magnetocrystalline anisotropy", "settings": {"functional": "r2SCAN", "self-consistent": false}}, "method": {"name": "magnetocrystalline anisotropy, for the crystal as relaxed in r²SCAN", "program": "dft"}, "notes": ["The remaining notes are on the crystal's structure and ground state.", "A crystal with this formula and space group has been made, but this one began from another, predicted structure, and needn't have the same arrangement of atoms.", "Without a U, r²SCAN can turn an insulating oxide or halide with moments into a metal.", "r²SCAN can give a metal moments that are too large, or that the real one lacks, and can choose the wrong order."], "caution": "The crystal's structure or ground state is in some doubt; see the notes after the results.", "structure": {"cell": {"a": 5.757, "c": 4.983}, "sites": [["Ba", "2c", "1/3", "2/3", 0.25], ["Rh", "2a", 0, 0, 0], ["O", "6h", 0.8426, 0.6852, 0.25]], "relaxed_in": "r²SCAN", "starting_structure": "a calculated one from the Alexandria database"}, "ground_state": {"method": "r²SCAN", "program": "dft", "energy_above_hull_meV_per_atom": 5, "magnetic_order": "ferromagnetic", "kind_of_order_is_decided_in_this_method": false}, "notes_on_the_results": {"notes": ["The anisotropy is not settled, since in r²SCAN the moments shrink to 0.10 μB or less, from 0.23 in the ground state.", "The remaining notes are on the crystal's structure and ground state.", "The crystal lies 5 meV per atom above another structure of this formula, one from our own calculations in space group Pnma.", "The magnetic order is undecided, since the lowest states are too close to rank with confidence.", "The Rh ions lie on a symmetry axis and, by a rough count from the net moment, may have their d level partly filled, and no run started from a Jahn–Teller distortion that alternates from ion to ion. So r²SCAN could have missed a gap that needs such a distortion, or an order of the orbitals or charges."]}, "run_times": {"this_calculation": ["r²SCAN single point with force-theorem magnetic anisotropy, 2 runs (10 atoms, 392 k-points, spin-polarised): 2.4 to 2.6 min each on 4 vCPUs (Intel Xeon)."]}}